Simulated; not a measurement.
{"host": "amorphous Ru₈₀P₂₀", "what": "The cells of an amorphous conductor, as hosts for diffusing guests.", "lab_check": "Only four hosts' densities were compared with measured ones, and with no pass mark. The main method's was 3% under that of Ta–Si–N (from Pokela et al.'s atomic density, 1991), 7% over that of Ni–P (Ogi et al., 2002), 0.2% under that of CuZr (as quoted in arXiv:2508.11989), and 3% under that of Pd₄Si (as quoted by Rodríguez et al., 2022).", "method": "Plane-wave PAW r²SCAN, with a Gaussian smearing of 0.1 eV. The lattices and values are on a shifted 2×2×2 mesh, and the atoms were last relaxed at the one k-point (¼, ¼, ¼). PBEsol's and RPBE's densities only scale those cells to the same pressure. The states at the Fermi level are a mean over 0.5 eV, of both spins. Neighbours lie within 0.45 Å of the sum of the two covalent radii.", "cells": "3 periodic cells with no surface, chosen from four or five for a low energy and no strong Bragg peak, though so small a cell can be partly ordered or demixed. Learned potentials quenched them from the melt (NEP89, under 1 GPa, at about 2 and 40 K/ps). The learned PET-MAD-S 1.6 annealed each briefly and kept whichever of 500 or more local disturbances, swaps of unlike atoms among them, lowered it, and r²SCAN relaxed it to about zero stress. Such a glass can still settle further, and a deposited film can be more porous, less pure or crystalline.", "atoms_in_a_cell": {"P": 20, "Ru": 80}, "in_r²SCAN_without_spin": {"density_g_cm3": 10.66, "one_cell's_rough_bulk_modulus_GPa": 290, "states_at_the_Fermi_level_per_eV_and_atom": 0.82, "mean_Bader_charges_e": {"P": -0.18, "Ru": 0.04}}, "density_g_cm3": {"r²SCAN": 10.66, "PBEsol": 10.8, "RPBE": 10.31}, "neighbours_in_r²SCAN": {"Ru around P": {"count": 8.18, "mean_Å": 2.45}, "P around Ru": {"count": 2.05, "mean_Å": 2.45}, "Ru around Ru": {"count": 10.2, "mean_Å": 2.78}}, "cells_in_r²SCAN_Å": [{"lattice": [[11.123, -0.037, 0.032], [-0.038, 11.103, 0.149], [0.033, 0.15, 10.926]], "atoms": "P 1.49 4.77 9.90; P 7.70 6.92 2.37; P 5.44 4.63 5.71; P 3.41 9.94 0.64; P 3.80 10.59 6.81; P 10.03 6.73 5.11; P 10.00 -0.01 0.32; P 3.65 4.86 2.63; P 4.59 6.34 8.77; P 7.64 10.56 3.15; P 6.91 8.94 10.21; P 0.89 9.77 3.37; P 0.08 2.23 7.67; P 1.52 4.89 5.41; P 4.06 1.92 9.27; P 0.85 1.97 0.57; P 7.13 0.64 6.05; P 6.72 2.78 1.70; P 8.21 3.48 9.60; P 9.72 8.76 7.99; Ru 1.75 1.77 2.85; Ru 0.28 0.21 4.83; Ru 1.11 10.89 1.25; Ru 3.91 4.29 9.58; Ru 8.74 10.44 5.28; Ru 3.37 2.57 7.05; Ru 3.47 1.10 0.45; Ru 6.00 3.93 3.57; Ru 0.62 10.93 9.63; Ru 4.26 8.60 4.23; Ru 10.20 5.94 2.78; Ru 9.30 6.92 0.58; Ru 10.22 4.39 5.08; Ru 3.41 3.68 4.63; Ru 7.90 6.00 4.45; Ru 2.36 6.72 9.03; Ru 1.07 2.54 5.47; Ru 5.35 10.97 3.98; Ru 1.58 7.03 6.46; Ru 6.10 2.49 10.21; Ru 1.37 9.05 8.03; Ru 3.11 6.36 4.43; Ru -0.01 8.45 1.59; Ru 8.12 4.56 0.61; Ru 2.64 7.88 2.21; Ru 0.92 4.48 7.61; Ru 5.38 0.83 7.78; Ru 8.49 6.98 9.12; Ru 5.43 2.06 5.32; Ru 6.21 7.72 8.10; Ru 3.54 6.23 0.61; Ru 10.16 2.09 9.85; Ru 3.57 5.22 6.97; Ru 0.86 6.08 0.79; Ru 3.09 10.48 2.92; Ru 3.19 10.59 9.10; Ru 8.65 3.91 3.06; Ru 10.13 6.24 7.30; Ru 10.36 2.11 3.42; Ru 9.57 1.86 5.85; Ru 10.25 5.03 9.86; Ru 5.15 9.07 1.84; Ru 8.12 8.02 6.40; Ru 5.54 6.88 5.72; Ru 7.69 3.58 5.67; Ru 5.29 4.37 0.95; Ru 7.46 10.11 8.30; Ru 4.40 8.30 10.07; Ru 9.34 8.33 3.64; Ru 7.87 1.71 7.94; Ru 5.73 3.47 7.64; Ru 6.34 0.57 1.43; Ru 10.63 3.75 1.30; Ru 6.77 8.62 4.02; Ru 2.39 3.73 0.93; Ru 5.97 9.65 6.24; Ru 1.78 2.40 9.35; Ru 11.00 7.46 9.48; Ru 9.43 9.39 10.18; Ru 2.11 9.49 5.48; Ru 4.37 1.98 2.78; Ru 1.60 0.56 7.16; Ru 9.95 11.11 7.89; Ru 3.77 8.33 7.25; Ru 6.48 5.14 9.50; Ru 7.87 9.09 1.42; Ru 7.63 1.59 3.86; Ru 0.86 7.57 4.01; Ru 1.21 4.65 3.13; Ru 8.80 1.90 1.40; Ru 7.97 0.52 10.26; Ru 10.75 8.92 6.01; Ru 7.49 5.62 7.16; Ru 6.50 6.81 0.45; Ru 5.27 6.63 2.85; Ru 9.92 10.74 2.76; Ru 1.84 8.81 10.59; Ru 3.14 0.96 4.93; Ru 5.51 10.74 10.34; Ru 9.44 3.78 7.64"}, {"lattice": [[10.966, 0.175, 0.071], [0.176, 11.049, 0.015], [0.072, 0.015, 11.199]], "atoms": "P 9.82 6.08 2.92; P 7.55 10.03 7.06; P 3.24 0.70 1.51; P 6.37 7.05 1.98; P 7.23 1.62 11.08; P 7.01 6.77 5.05; P 9.11 2.37 3.35; P 1.36 4.67 5.76; P 0.94 10.52 10.56; P 10.90 5.13 9.37; P 2.35 10.20 4.41; P 5.05 9.95 10.08; P 4.09 4.00 10.80; P 6.22 4.61 7.75; P 6.31 0.49 4.21; P 2.32 7.71 0.92; P 8.71 7.47 10.42; P 10.11 7.05 6.30; P 3.32 7.27 7.91; P 2.77 1.22 6.90; Ru 9.15 0.74 9.47; Ru 10.95 3.93 4.16; Ru 1.16 10.63 2.12; Ru 8.85 3.19 10.65; Ru 9.43 4.02 1.85; Ru 10.26 7.24 8.63; Ru 0.36 3.52 11.13; Ru 8.71 7.71 1.71; Ru 4.13 7.66 10.08; Ru 0.56 2.22 2.12; Ru 8.57 10.49 4.60; Ru 7.00 9.41 2.70; Ru 0.88 5.01 2.01; Ru 4.99 4.46 5.43; Ru 5.35 6.70 6.79; Ru 9.62 10.06 2.35; Ru 2.84 9.51 8.40; Ru 5.42 10.62 1.13; Ru 6.88 3.01 4.16; Ru 6.52 0.44 8.99; Ru 9.70 9.34 6.64; Ru 1.14 0.93 8.60; Ru 5.05 1.81 2.61; Ru 9.72 0.89 7.00; Ru 10.74 1.07 4.31; Ru 6.41 6.52 9.24; Ru 9.09 2.81 5.65; Ru 2.95 9.81 0.05; Ru 2.37 3.24 9.35; Ru 10.30 9.10 11.19; Ru 4.88 11.06 6.93; Ru 5.19 5.87 0.42; Ru 0.40 7.81 2.12; Ru 2.82 3.81 4.13; Ru 7.63 4.84 6.09; Ru 4.53 1.95 5.17; Ru 4.95 6.85 4.07; Ru 10.59 6.39 0.13; Ru 3.19 5.92 2.28; Ru 7.59 0.98 2.37; Ru 0.47 6.47 4.42; Ru 1.23 8.01 6.64; Ru 8.50 5.05 8.78; Ru 5.31 2.51 7.77; Ru 7.99 2.60 8.12; Ru 3.71 0.86 9.14; Ru 10.27 4.78 6.78; Ru 7.84 5.54 0.20; Ru 2.31 5.49 10.89; Ru 11.09 9.84 8.67; Ru 4.65 10.32 3.74; Ru 6.36 9.00 5.36; Ru 1.70 5.60 8.05; Ru 7.92 7.37 7.16; Ru 10.53 2.99 8.68; Ru 1.52 7.82 9.96; Ru 3.70 8.94 5.94; Ru 3.00 6.25 5.60; Ru 5.03 4.39 2.81; Ru 2.54 7.99 3.76; Ru 6.35 3.99 10.07; Ru 1.29 10.59 6.41; Ru 7.03 1.12 6.36; Ru 3.06 3.51 6.84; Ru 6.87 3.36 1.48; Ru 10.10 0.84 0.65; Ru 2.50 1.24 3.58; Ru 4.97 1.92 11.01; Ru 7.55 5.54 3.16; Ru 4.46 8.30 1.86; Ru 7.96 10.51 0.22; Ru 6.59 8.35 11.13; Ru 8.44 9.32 9.11; Ru 0.71 2.30 6.20; Ru 8.90 7.92 4.45; Ru 2.91 3.31 1.55; Ru 1.84 1.39 11.13; Ru 5.81 8.89 8.16; Ru 0.18 9.29 4.31; Ru 4.17 5.15 8.73"}, {"lattice": [[11.131, -0.283, -0.074], [-0.284, 11.089, -0.14], [-0.073, -0.139, 11.036]], "atoms": "P 3.16 9.96 0.42; P 6.48 5.97 8.59; P 4.16 3.97 10.07; P 7.66 10.58 6.81; P 0.43 7.41 9.72; P 9.04 4.22 10.46; P 8.60 8.34 10.62; P 10.48 10.66 9.11; P 7.87 3.83 6.26; P 8.15 1.04 3.24; P 0.68 0.47 2.19; P 2.84 7.30 6.20; P 6.26 0.93 9.50; P 0.10 3.24 7.69; P 2.30 0.57 6.51; P 3.81 4.45 4.78; P 7.22 7.70 5.13; P 1.06 5.12 2.13; P 3.49 6.37 1.65; P 9.99 8.49 3.19; Ru 10.85 5.73 0.16; Ru 7.22 9.14 1.19; Ru 7.58 8.33 7.32; Ru 1.36 9.47 9.10; Ru 10.21 0.58 0.20; Ru 8.33 1.82 9.92; Ru 0.44 1.80 5.93; Ru 5.68 3.14 5.94; Ru 10.19 3.94 5.60; Ru -0.04 5.60 8.49; Ru 0.51 7.73 6.99; Ru 10.40 1.87 3.58; Ru 8.44 5.84 4.25; Ru 9.35 6.21 6.76; Ru 1.63 8.41 4.61; Ru 7.98 3.15 4.06; Ru 2.56 2.31 10.60; Ru 1.68 5.33 6.36; Ru 7.08 1.67 7.50; Ru 6.90 0.57 5.07; Ru 9.70 0.95 7.74; Ru 10.84 8.72 0.34; Ru 3.95 8.45 3.29; Ru 4.58 6.17 9.89; Ru 1.68 0.27 0.10; Ru 0.11 10.33 6.84; Ru 2.22 7.79 0.23; Ru 4.65 0.72 6.59; Ru 3.72 0.29 9.22; Ru 9.06 3.55 8.14; Ru 3.00 2.90 6.19; Ru 2.45 6.69 8.53; Ru 7.64 0.74 1.07; Ru 9.04 6.88 1.85; Ru 8.60 6.30 9.42; Ru 2.30 4.89 0.22; Ru 0.26 10.49 4.26; Ru 6.67 5.79 6.34; Ru 6.39 8.13 9.63; Ru 0.52 7.45 2.41; Ru 3.12 10.54 4.45; Ru 9.50 -0.07 5.34; Ru 7.69 4.62 1.85; Ru 2.44 6.11 3.70; Ru 6.97 6.58 0.44; Ru 5.21 4.79 1.12; Ru 2.85 9.57 7.01; Ru 4.19 5.04 7.27; Ru 4.74 6.69 4.93; Ru 3.51 3.59 2.68; Ru 1.20 3.81 4.24; Ru 5.63 10.17 8.03; Ru 8.01 10.28 9.39; Ru 0.91 2.83 1.58; Ru 5.28 10.68 2.88; Ru 2.09 3.97 8.57; Ru 2.03 1.55 3.70; Ru 6.77 4.19 10.04; Ru 9.36 10.54 2.32; Ru 1.79 9.66 2.19; Ru 3.85 8.79 9.42; Ru -0.05 3.25 10.21; Ru -0.11 6.51 4.80; Ru 4.89 7.62 7.38; Ru 3.79 0.99 1.76; Ru 9.62 8.39 5.40; Ru 1.30 1.29 8.62; Ru 9.36 2.83 1.14; Ru 4.74 2.69 8.34; Ru 5.30 10.54 -0.00; Ru 6.41 7.22 2.87; Ru 7.46 9.46 3.75; Ru 9.97 8.48 8.63; Ru 4.90 8.02 0.87; Ru 5.22 2.22 -0.02; Ru 6.00 2.52 2.35; Ru 4.51 1.71 4.17; Ru 10.14 4.47 2.95; Ru 5.94 4.73 3.72; Ru 5.28 9.45 5.37"}], "run_times": ["r²SCAN relaxations of a host's cell, and its pressures in PBEsol and RPBE, in the DFT code, 4 runs (100 atoms): 394 to 481 s each on 16 vCPUs (AMD EPYC).", "a search for open vacancies on the learned potential PET-MAD-S 1.6, 3 runs (100 atoms): 2,905 to 3,583 s each on 16 vCPUs (AMD EPYC).", "a search for paths on the learned potential PET-MAD-S 1.6, 3 runs (99 atoms): 1,998 to 2,389 s each on 4 vCPUs (AMD EPYC).", "r²SCAN relaxations and elastic bands in the DFT code, for a hop into a vacancy, 8 runs (99 atoms): 23 to 61 s each on one H200.", "r²SCAN relaxations and elastic bands in the DFT code, for a hop into a vacancy, 4 runs (99 atoms): 33 to 85 s each on one H100.", "searches for lower electronic states, and single points in r²SCAN, PBEsol and RPBE, in the DFT code, 2 runs (100 atoms): 35 to 36 s each on one H200.", "searches for lower electronic states, and single points in r²SCAN, PBEsol and RPBE, in the DFT code (100 atoms): 36 s on one H100.", "r²SCAN relaxations at two volumes in the DFT code (100 atoms): 14 s on one H200."]}